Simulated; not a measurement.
{"formula": "BaMg2AuGe", "space_group": "I4mm", "property": "plasma frequency and Fermi velocity", "method": {"name": "r²SCAN", "program": "The DFT code and BoltzTraP2 26.3.1", "known_error": "In our tests on 28 metals, its plasma frequencies missed the measured ones by 13% in the median and were mostly too high, most of all in the magnets Fe and FeSn, at 1.7 and 2.6 times the measured."}, "notes": ["BoltzTraP2 interpolated the bands from 153 irreducible k-points. The sums over the Fermi surface are at 300 K, without spin–orbit coupling. The plasma frequency is Drude's, unscreened. All electrons are taken to have one mean free path λ, which isn't calculated. Correlations that make electrons heavier are left out."], "values": {"plasma_frequency_eV": 4.15, "rms_fermi_velocity_1e5_m_per_s": 6.56, "resistivity_times_mean_free_path_1e-16_ohm_m2": 19.3, "lowest_plasma_frequency_eV": 3.84, "highest_plasma_frequency_eV": 4.71, "resistivity_times_mean_free_path_along_best_axis_1e-16_ohm_m2": 18.3, "resistivity_times_mean_free_path_along_worst_axis_1e-16_ohm_m2": 19.9}, "structure": {"cell": {"a": 4.586, "c": 11.837}, "sites": [["Ba", "2a", 0, 0, 0], ["Mg", "4b", 0, 0.5, 0.242], ["Au", "2a", 0, 0, 0.3785], ["Ge", "2a", 0, 0, 0.6088]], "relaxed_in": "r²SCAN", "starting_structure": "a calculated one from the Open Quantum Materials Database"}, "ground_state": {"method": "r²SCAN", "program": "dft", "energy_above_hull_meV_per_atom": 14, "magnetic_order": "none"}, "notes_on_the_results": {"notes": ["The plasma frequency is 3.84 eV in the ab plane and 4.71 along c, with a root mean square of 4.15. On their own k-mesh, these sums have 0.38 states per eV and atom at the Fermi level.", "The resistivity times λ is 19.9 × 10⁻¹⁶ Ω m² in the ab plane and 18.3 along c, with a harmonic mean of 19.3."]}, "run_times": {"this_property": ["r²SCAN single point with band energies, 3 runs (5 atoms, 400 k-points): from 15 s (bands at 65 k-points) to 34 s (bands at 320 k-points) on 4 vCPUs (AMD EPYC), summing to 75 s.", "BoltzTraP2, band interpolation and Boltzmann transport, 2 runs (5 atoms, 3 bands): 5 s (153 irreducible k-points) and 6 s (65 irreducible k-points) on 4 vCPUs (AMD EPYC).", "Together these used 5.7 vCPU-minutes."]}}